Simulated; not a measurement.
{"series": "TiF4* + AlH2* → AlH2F* + TiF3*, on the clean faces of conductors", "what_changes": "the face", "about": "These values are gathered from the members' own records, and the series may have further members that aren't given here. A pair of members is compared in the methods that have both. The methods disagree on it if two put it in opposite orders, each by more than any stated margin, and it's otherwise too close to tell if one is within that margin. Signs are counted likewise. A percentage is null where the mean size is within the margin. Agreement between methods doesn't show that they're right.", "quantities": [{"quantity": "the reaction's energy, in eV", "methods_and_checks": ["Plane-wave PAW DFT. rev-vdW-DF2 made the structures and vibrations, from starts that learned potentials proposed, and r²SCAN+rVV10, optB88-vdW and RPBE are single points on those structures. optB88-vdW is close kin to rev-vdW-DF2, so their agreement shows little, and RPBE has no dispersion, so it binds large fragments too weakly. A star marks what is adsorbed. Each fragment is alone in its cell on a clean face, where a film that grows is crowded and rough. Energies are electronic, with no zero-point energy unless they say so. Against 9 binding energies of H, O and small molecules on Ru, Rh and Ir, derived from measurements, the mean absolute error was 0.33 eV (29% of the mean size) in rev-vdW-DF2, 0.49 (43%) in r²SCAN+rVV10, 0.33 (29%) in optB88-vdW and 0.29 (25%) in RPBE. In rev-vdW-DF2, all of them were too strong. RPBE's error is mostly that of NH₃ and two alkanes, which it binds too weakly or not at all. In rev-vdW-DF2, 7 differences between them of over 0.2 eV (0.61 on average) were 25% off, and 100% had the right sign. So rev-vdW-DF2 missed our pass mark (0.2 eV and 25%, with differences under 50% off and 85% right in sign). Trends between faces are barely tested. No measured case had a halogen, a precursor or a large ligand, or was on Mo or a compound. In all 26 whole reactions that were checked against tabulated enthalpies (of metal halides, carbonyls and RuO₄), all four methods put the way from the gaseous precursor to the film too far uphill, by a mean 1.6 to 1.9 eV a molecule (47% to 57% of the mean size). Their spread doesn't show this error, and how it's shared among the steps is unknown."], "members": [{"member": "Al₃Ti(110)", "note": "TiF3* has a moment in r²SCAN+rVV10 that differs from rev-vdW-DF2's by over 2 μB, so that energy may include the slab's own magnetism.", "rev-vdW-DF2": 0.43, "r²SCAN+rVV10": 0.35, "optB88-vdW": 0.41, "RPBE": 0.35}, {"member": "γ-TiAl(110)", "note": "AlH2F* is 0.12 eV higher in rev-vdW-DF2 in the lowest pose found with no bond past the usual limit. TiF3* has a moment, but r²SCAN+rVV10 would make the whole slab a magnet. So that method ran without spin, and its energy includes rev-vdW-DF2's change with spin, of -0.01 eV. TiF3* has a moment in RPBE that differs from rev-vdW-DF2's by over 2 μB, so that energy may include the slab's own magnetism.", "rev-vdW-DF2": 0.37, "r²SCAN+rVV10": 0.47, "optB88-vdW": 0.42, "RPBE": 0.32}], "agreement": {"margin": 0.05, "all methods but RPBE": {"on_each_member's_sign": {"agree": 2, "disagree": 0}, "on_each_pair's_order": {"agree": 0, "disagree": 1}}, "all methods": {"on_each_member's_sign": {"agree": 2, "disagree": 0}, "on_each_pair's_order": {"agree": 0, "disagree": 1}}, "r²SCAN+rVV10 against rev-vdW-DF2": {"on_each_member's_sign": {"agree": 2, "disagree": 0}, "on_each_pair's_order": {"agree": 0, "disagree": 1}, "mean_difference": 0.01, "mean_absolute_difference_as_percent_of_the_mean_size": 22.5, "mean_absolute_difference_in_changes_between_members_as_percent_of_their_mean_size": 300.0}, "optB88-vdW against rev-vdW-DF2": {"on_each_member's_sign": {"agree": 2, "disagree": 0}, "on_each_pair's_order": {"agree": 0, "disagree": 0, "too_close_to_tell": 1}, "mean_difference": 0.015, "mean_absolute_difference_as_percent_of_the_mean_size": 8.8, "mean_absolute_difference_in_changes_between_members_as_percent_of_their_mean_size": 116.7}, "RPBE against rev-vdW-DF2": {"on_each_member's_sign": {"agree": 2, "disagree": 0}, "on_each_pair's_order": {"agree": 0, "disagree": 0, "too_close_to_tell": 1}, "mean_difference": -0.065, "mean_absolute_difference_as_percent_of_the_mean_size": 16.2, "mean_absolute_difference_in_changes_between_members_as_percent_of_their_mean_size": 50.0}}}, {"quantity": "the barrier, as the rise from the reactants to the highest of them, the top and the products, in eV", "methods_and_checks": ["Plane-wave PAW DFT. rev-vdW-DF2 made the structures and vibrations, from starts that learned potentials proposed, and r²SCAN+rVV10, optB88-vdW and RPBE are single points on those structures. optB88-vdW is close kin to rev-vdW-DF2, so their agreement shows little, and RPBE has no dispersion, so it binds large fragments too weakly. A star marks what is adsorbed. Each fragment is alone in its cell on a clean face, where a film that grows is crowded and rough. Energies are electronic, with no zero-point energy unless they say so. Against 15 barriers of small molecules on Ru, Rh, Ir and NiAl, derived from measurements (three are those of functionals that match molecular beams, one of them RPBE), the mean absolute error was 0.41 eV (46% of the mean size) in rev-vdW-DF2, 0.50 (55%) in r²SCAN+rVV10, 0.35 (39%) in optB88-vdW and 0.16 (18%) in RPBE. On average rev-vdW-DF2 put the 7 from the gas 0.56 eV (77%) too low, the 5 splittings on the surface 0.29 eV (31%) too low and the 3 recombinations 0.28 eV (22%) too high. In rev-vdW-DF2, 29 differences between them of over 0.2 eV (0.87 on average) were 58% off, and 86% had the right sign. So rev-vdW-DF2 missed our pass mark (0.2 eV and 25%, with differences under 50% off and 85% right in sign). RPBE met it. Trends between faces are barely tested. No measured case had a halogen, a precursor or a large ligand, or was on Mo or a silicide. In all 26 whole reactions that were checked against tabulated enthalpies (of metal halides, carbonyls and RuO₄), all four methods put the way from the gaseous precursor to the film too far uphill, by a mean 1.6 to 1.9 eV a molecule (47% to 57% of the mean size). Their spread doesn't show this error, and how it's shared among the steps is unknown."], "members": [{"member": "Al₃Ti(110)", "note": "TiF3* has a moment in r²SCAN+rVV10 that differs from rev-vdW-DF2's by over 2 μB, so that energy may include the slab's own magnetism. On a rigid slab the saddle has no imaginary mode, so its lowest one is left out of the rates.", "rev-vdW-DF2": 0.55, "r²SCAN+rVV10": 0.59, "optB88-vdW": 0.54, "RPBE": 0.54}, {"member": "γ-TiAl(110)", "note": "AlH2F* is 0.12 eV higher in rev-vdW-DF2 in the lowest pose found with no bond past the usual limit. TiF3* has a moment, but r²SCAN+rVV10 would make the whole slab a magnet. So that method ran without spin, and its energy includes rev-vdW-DF2's change with spin, of -0.01 eV. TiF3* has a moment in RPBE that differs from rev-vdW-DF2's by over 2 μB, so that energy may include the slab's own magnetism.", "rev-vdW-DF2": 0.65, "r²SCAN+rVV10": 0.72, "optB88-vdW": 0.64, "RPBE": 0.63}], "agreement": {"margin": 0.05, "all methods but RPBE": {"on_each_member's_sign": {"agree": 2, "disagree": 0}, "on_each_pair's_order": {"agree": 1, "disagree": 0}}, "all methods": {"on_each_member's_sign": {"agree": 2, "disagree": 0}, "on_each_pair's_order": {"agree": 1, "disagree": 0}}, "r²SCAN+rVV10 against rev-vdW-DF2": {"on_each_member's_sign": {"agree": 2, "disagree": 0}, "on_each_pair's_order": {"agree": 1, "disagree": 0}, "mean_difference": 0.055, "mean_absolute_difference_as_percent_of_the_mean_size": 9.2, "mean_absolute_difference_in_changes_between_members_as_percent_of_their_mean_size": 30.0}, "optB88-vdW against rev-vdW-DF2": {"on_each_member's_sign": {"agree": 2, "disagree": 0}, "on_each_pair's_order": {"agree": 1, "disagree": 0}, "mean_difference": -0.01, "mean_absolute_difference_as_percent_of_the_mean_size": 1.7, "mean_absolute_difference_in_changes_between_members_as_percent_of_their_mean_size": 0.0}, "RPBE against rev-vdW-DF2": {"on_each_member's_sign": {"agree": 2, "disagree": 0}, "on_each_pair's_order": {"agree": 1, "disagree": 0}, "mean_difference": -0.015, "mean_absolute_difference_as_percent_of_the_mean_size": 2.5, "mean_absolute_difference_in_changes_between_members_as_percent_of_their_mean_size": 10.0}}}]}